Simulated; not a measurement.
{"series": "Exchange of NMe2 in Bi(NMe2)3 with a co-reactant, in the gas", "what_changes": "the co-reactant", "about": "These values are gathered from the members' own records, and the series may have further members that aren't given here. A pair of members is compared in the methods that have both. The methods disagree on it if two put it in opposite orders, each by more than any stated margin, and it's otherwise too close to tell if one is within that margin. Signs are counted likewise. A percentage is null where the mean size is within the margin. Agreement between methods doesn't show that they're right.", "quantities": [{"quantity": "the reaction's enthalpy at 298 K, in kJ/mol", "methods_and_checks": ["Single points, in Gaussian bases, on PBE0-D3(BJ) structures, with shared vibrational and spin–orbit terms. CCSD(T) is in a triple-zeta basis, with MP2's correction to quadruple zeta. A member may never have been made. The check that follows covers only the members that are marked as within it. On 30 measured exchange enthalpies (nearly all the mean, per ligand, of replacing all of a centre's halides, methyls or hydrides with HF or water), ωB97M-V is off by a mean of 5 kJ/mol (11%), and passes the marks that were set beforehand."], "members": [{"member": "HF, which leaves F on the centre and gives H–NMe2", "ωB97M-V": -70.5, "PBE0-D3(BJ)": -65.6, "r²SCAN-D4": -75.0, "ωB97M(2)": -66.3, "CCSD(T)": -55.8}, {"member": "NH3, which leaves NH2 on the centre and gives H–NMe2", "ωB97M-V": 3.6, "PBE0-D3(BJ)": 4.3, "r²SCAN-D4": 3.4, "ωB97M(2)": 5.6, "CCSD(T)": 5.8}, {"member": "H2O, which leaves OH on the centre and gives H–NMe2", "ωB97M-V": -27.9, "PBE0-D3(BJ)": -24.5, "r²SCAN-D4": -30.8, "ωB97M(2)": -26.1, "CCSD(T)": -21.0}], "agreement": {"margin": 4.0, "all methods": {"on_each_member's_sign": {"agree": 2, "disagree": 0, "too_close_to_tell": 1}, "on_each_pair's_order": {"agree": 3, "disagree": 0}}, "PBE0-D3(BJ) against ωB97M-V": {"on_each_member's_sign": {"agree": 2, "disagree": 0, "too_close_to_tell": 1}, "on_each_pair's_order": {"agree": 3, "disagree": 0}, "mean_difference": 3.0, "mean_absolute_difference_as_percent_of_the_mean_size": 8.8, "mean_absolute_difference_in_changes_between_members_as_percent_of_their_mean_size": 5.7}, "r²SCAN-D4 against ωB97M-V": {"on_each_member's_sign": {"agree": 2, "disagree": 0, "too_close_to_tell": 1}, "on_each_pair's_order": {"agree": 3, "disagree": 0}, "mean_difference": -2.53, "mean_absolute_difference_as_percent_of_the_mean_size": 7.5, "mean_absolute_difference_in_changes_between_members_as_percent_of_their_mean_size": 5.8}, "ωB97M(2) against ωB97M-V": {"on_each_member's_sign": {"agree": 2, "disagree": 0, "too_close_to_tell": 1}, "on_each_pair's_order": {"agree": 3, "disagree": 0}, "mean_difference": 2.67, "mean_absolute_difference_as_percent_of_the_mean_size": 7.8, "mean_absolute_difference_in_changes_between_members_as_percent_of_their_mean_size": 3.2}, "CCSD(T) against ωB97M-V": {"on_each_member's_sign": {"agree": 2, "disagree": 0, "too_close_to_tell": 1}, "on_each_pair's_order": {"agree": 3, "disagree": 0}, "mean_difference": 7.93, "mean_absolute_difference_as_percent_of_the_mean_size": 23.3, "mean_absolute_difference_in_changes_between_members_as_percent_of_their_mean_size": 16.9}}}, {"quantity": "the saddle point's enthalpy over the separate reactants at 298 K, in kJ/mol", "methods_and_checks": ["Single points, in Gaussian bases, on PBE0-D3(BJ) structures, with shared vibrational and spin–orbit terms. CCSD(T) is in a triple-zeta basis, with MP2's correction to quadruple zeta. A member may never have been made. The check that follows covers only the members that are marked as within it. A check on 9 measured activation energies (of β-hydride elimination from alkyls of B, Al and Ga, and of the decay of SiH4, Si2H6 and GeH4) missed its marks, as only 5 gave a saddle in PBE0. With ωB97M-V added for such saddles, 9 of the same cases give one, and ωB97M-V is off by a mean of 10 kJ/mol (6.3%), and most on Si2H6, whose saddle lies under its products. Its changes between like molecules are 83% off, and too few are clear for a verdict. Any complex of the two reactants isn't calculated here. Where a Lewis acid meets a base such as NH3 or H2O, the barrier from their complex can be higher by 100 kJ/mol or more."], "members": [{"member": "HF, which leaves F on the centre and gives H–NMe2", "note": "The saddle lies below the separate reactants, which first bind to each other.", "ωB97M-V": -62.8, "PBE0-D3(BJ)": -68.1, "r²SCAN-D4": -75.6, "ωB97M(2)": -60.1, "CCSD(T)": -57.1}, {"member": "NH3, which leaves NH2 on the centre and gives H–NMe2", "ωB97M-V": 57.3, "PBE0-D3(BJ)": 44.5, "r²SCAN-D4": 39.6, "ωB97M(2)": 58.6, "CCSD(T)": 57.1}, {"member": "H2O, which leaves OH on the centre and gives H–NMe2", "ωB97M-V": 0.8, "PBE0-D3(BJ)": -7.1, "r²SCAN-D4": -14.6, "ωB97M(2)": 2.1, "CCSD(T)": 3.5}], "agreement": {"margin": 4.0, "all methods": {"on_each_member's_sign": {"agree": 2, "disagree": 0, "too_close_to_tell": 1}, "on_each_pair's_order": {"agree": 3, "disagree": 0}}, "PBE0-D3(BJ) against ωB97M-V": {"on_each_member's_sign": {"agree": 2, "disagree": 0, "too_close_to_tell": 1}, "on_each_pair's_order": {"agree": 3, "disagree": 0}, "mean_difference": -8.67, "mean_absolute_difference_as_percent_of_the_mean_size": 21.5, "mean_absolute_difference_in_changes_between_members_as_percent_of_their_mean_size": 6.2}, "r²SCAN-D4 against ωB97M-V": {"on_each_member's_sign": {"agree": 2, "disagree": 0, "too_close_to_tell": 1}, "on_each_pair's_order": {"agree": 3, "disagree": 0}, "mean_difference": -15.3, "mean_absolute_difference_as_percent_of_the_mean_size": 38.0, "mean_absolute_difference_in_changes_between_members_as_percent_of_their_mean_size": 4.1}, "ωB97M(2) against ωB97M-V": {"on_each_member's_sign": {"agree": 2, "disagree": 0, "too_close_to_tell": 1}, "on_each_pair's_order": {"agree": 3, "disagree": 0}, "mean_difference": 1.77, "mean_absolute_difference_as_percent_of_the_mean_size": 4.4, "mean_absolute_difference_in_changes_between_members_as_percent_of_their_mean_size": 1.2}, "CCSD(T) against ωB97M-V": {"on_each_member's_sign": {"agree": 2, "disagree": 0, "too_close_to_tell": 1}, "on_each_pair's_order": {"agree": 3, "disagree": 0}, "mean_difference": 2.73, "mean_absolute_difference_as_percent_of_the_mean_size": 7.1, "mean_absolute_difference_in_changes_between_members_as_percent_of_their_mean_size": 4.9}}}]}